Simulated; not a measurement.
{"series": "Permittivity and gap: perovskite AZrO₃ with 1 Mg for Zr and 2 Nb for Zr in 8 formula units, in the lowest arrangement found, stress-free", "what_changes": "A", "about": "These values are gathered from the members' own records, and the series may have further members that aren't given here. A pair of members is compared in the methods that have both. The methods disagree on it if two put it in opposite orders, each by more than any stated margin, and it's otherwise too close to tell if one is within that margin. Signs are counted likewise. A percentage is null where the mean size is within the margin. Agreement between methods doesn't show that they're right.", "quantities": [{"quantity": "1000 over the mean static permittivity", "methods_and_checks": ["DFT in VASP at 0 K, in small ordered cells, from structures that the learned potential PET-MAD proposed. Each functional has its own relaxations. A ferroelectric cell's permittivity is that of one frozen domain. So a dopant or strain that makes it more polar can lower it here, and yet raise it at room temperature, by bringing the Curie point nearer. No such permittivity has a check against measurements. Of the checks against measurements that bear on such cells, r²SCAN+rVV10 passed 2 and missed 1, as the members' records say. It missed the check of changes with doping and alloying. A doped cell is one arrangement in one shape of cell, either of which can decide the sign of a change."], "members": [{"member": "Ba", "note": "As the cell repeats, its added Mg and Nb atoms form endless sheets of sites under 4 Å apart. Its own record lists a doubt.", "r²SCAN+rVV10": 16.1, "PBEsol": 14.2, "LDA": 17.5}, {"member": "Sr", "note": "As the cell repeats, its added Mg and Nb atoms form endless sheets of sites under 4 Å apart.", "r²SCAN+rVV10": 22.8, "PBEsol": 21.3, "LDA": 24.9}], "agreement": {"margin": 0.4, "all methods": {"on_each_member's_sign": {"agree": 2, "disagree": 0}, "on_each_pair's_order": {"agree": 1, "disagree": 0}}, "PBEsol against r²SCAN+rVV10": {"on_each_member's_sign": {"agree": 2, "disagree": 0}, "on_each_pair's_order": {"agree": 1, "disagree": 0}, "mean_difference": -1.7, "mean_absolute_difference_as_percent_of_the_mean_size": 8.7, "mean_absolute_difference_in_changes_between_members_as_percent_of_their_mean_size": 6.0}, "LDA against r²SCAN+rVV10": {"on_each_member's_sign": {"agree": 2, "disagree": 0}, "on_each_pair's_order": {"agree": 1, "disagree": 0}, "mean_difference": 1.75, "mean_absolute_difference_as_percent_of_the_mean_size": 9.0, "mean_absolute_difference_in_changes_between_members_as_percent_of_their_mean_size": 10.4}}}, {"quantity": "the permittivity between fields of ±1 MV/cm along the most polarisable axis", "methods_and_checks": ["DFT in VASP at 0 K, in small ordered cells, from structures that the learned potential PET-MAD proposed. Each functional has its own relaxations. For such cells it has no check against measurements. A doped cell is one arrangement in one shape of cell, either of which can decide the sign of a change."], "members": [{"member": "Ba", "note": "As the cell repeats, its added Mg and Nb atoms form endless sheets of sites under 4 Å apart. Its own record lists a doubt.", "r²SCAN+rVV10": 62.3, "PBEsol": 67.6, "LDA": 55.2}, {"member": "Sr", "note": "As the cell repeats, its added Mg and Nb atoms form endless sheets of sites under 4 Å apart.", "r²SCAN+rVV10": 45.4, "PBEsol": 50.0, "LDA": 41.0}], "agreement": {"margin": 1.7, "all methods": {"on_each_member's_sign": {"agree": 2, "disagree": 0}, "on_each_pair's_order": {"agree": 1, "disagree": 0}}, "PBEsol against r²SCAN+rVV10": {"on_each_member's_sign": {"agree": 2, "disagree": 0}, "on_each_pair's_order": {"agree": 1, "disagree": 0}, "mean_difference": 4.95, "mean_absolute_difference_as_percent_of_the_mean_size": 9.2, "mean_absolute_difference_in_changes_between_members_as_percent_of_their_mean_size": 4.1}, "LDA against r²SCAN+rVV10": {"on_each_member's_sign": {"agree": 2, "disagree": 0}, "on_each_pair's_order": {"agree": 1, "disagree": 0}, "mean_difference": -5.75, "mean_absolute_difference_as_percent_of_the_mean_size": 10.7, "mean_absolute_difference_in_changes_between_members_as_percent_of_their_mean_size": 16.0}}}, {"quantity": "the gap, in eV", "methods_and_checks": ["DFT in VASP at 0 K, in small ordered cells, from structures that the learned potential PET-MAD proposed. Each functional has its own relaxations, but for the hybrids and any G₀W₀, which are on the r²SCAN+rVV10 structures. Of the checks against measurements that bear on such cells, HSE06 passed 1 and missed none, as the members' records say. A doped cell is one arrangement in one shape of cell, either of which can decide the sign of a change."], "members": [{"member": "Ba", "note": "As the cell repeats, its added Mg and Nb atoms form endless sheets of sites under 4 Å apart. Its own record lists a doubt.", "r²SCAN+rVV10": 3.1, "PBEsol": 2.68, "LDA": 2.7, "HSE06": 4.11, "dielectric-dependent hybrid": 4.42}, {"member": "Sr", "note": "As the cell repeats, its added Mg and Nb atoms form endless sheets of sites under 4 Å apart.", "r²SCAN+rVV10": 3.4, "PBEsol": 2.98, "LDA": 2.98, "HSE06": 4.45, "dielectric-dependent hybrid": 4.86}], "agreement": {"margin": 0.02, "all methods": {"on_each_member's_sign": {"agree": 2, "disagree": 0}, "on_each_pair's_order": {"agree": 1, "disagree": 0}}, "PBEsol against r²SCAN+rVV10": {"on_each_member's_sign": {"agree": 2, "disagree": 0}, "on_each_pair's_order": {"agree": 1, "disagree": 0}, "mean_difference": -0.42, "mean_absolute_difference_as_percent_of_the_mean_size": 12.9, "mean_absolute_difference_in_changes_between_members_as_percent_of_their_mean_size": 0.0}, "LDA against r²SCAN+rVV10": {"on_each_member's_sign": {"agree": 2, "disagree": 0}, "on_each_pair's_order": {"agree": 1, "disagree": 0}, "mean_difference": -0.41, "mean_absolute_difference_as_percent_of_the_mean_size": 12.6, "mean_absolute_difference_in_changes_between_members_as_percent_of_their_mean_size": 6.7}, "HSE06 against r²SCAN+rVV10": {"on_each_member's_sign": {"agree": 2, "disagree": 0}, "on_each_pair's_order": {"agree": 1, "disagree": 0}, "mean_difference": 1.03, "mean_absolute_difference_as_percent_of_the_mean_size": 31.7, "mean_absolute_difference_in_changes_between_members_as_percent_of_their_mean_size": 13.3}, "dielectric-dependent hybrid against r²SCAN+rVV10": {"on_each_member's_sign": {"agree": 2, "disagree": 0}, "on_each_pair's_order": {"agree": 1, "disagree": 0}, "mean_difference": 1.39, "mean_absolute_difference_as_percent_of_the_mean_size": 42.8, "mean_absolute_difference_in_changes_between_members_as_percent_of_their_mean_size": 46.7}}}]}